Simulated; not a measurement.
{"formula": "Ba2MoO5", "space_group": "Pna2_1", "property": "thermal expansion", "method": {"name": "the quasi-harmonic approximation to first order (Grüneisen's relation), by finite displacements in r²SCAN", "program": "The DFT code for the forces and stresses, with our own scripts for the phonons and their sums", "known_error": "In our test of r²SCAN on 31 insulators without moments, mostly simple and all bonded in three dimensions, the mean coefficient near 300 K was typically 9% from the measured one, and nine in ten were within 20%, while the seven whose axes were compared, all uniaxial, were typically 1 × 10⁻⁶/K off along an axis and 4 at worst, which a crystal that expands more may exceed."}, "notes": ["The phonons are frozen waves at 4 special wavevectors, in supercells of up to 64 atoms, with the crystal pulled and pushed by up to 0.8%.", "The modes and the stiffness are kept as at 0 K, so above 300 K a real crystal's coefficient usually rises further than these do.", "The listed modes are at the volume of 0 K, and their Grüneisen parameters are for pressure from all sides. A single mode's is less sure than a group's, above all at a low frequency.", "Left out are defects, melting and other changes of phase, and any anharmonicity beyond the modes' shift with strain.", "A mean coefficient is over the directions, and at one temperature unless a range is named. The bulk moduli are Reuss's bound. Those at 0 and 300 K are the static lattice's at those temperatures' volumes, so they have only the softening that comes from swelling. The modes are grouped by frequency, and their Grüneisen parameters are weighted by heat capacity. Those, the thermal pressures and any compliances are at the volume of 0 K with zero-point motion, and the mean coefficient is the thermal pressure over three times the modulus there.", "Wavevectors q are in the reciprocal axes of the conventional cell.", "The remaining notes are on the crystal's structure and ground state.", "In a wide-gap oxide of Ti, V, Nb, Ta, Mo or W, the gap in r²SCAN is typically 0 to 15% below the measured edge of absorption, by our tests."], "caution": "Some of these results are doubtful; see the notes after them.", "values": {"mean_linear_expansion_at_300_K_1e-6_per_K": 15.6, "expansion_by_axis_at_300_K_1e-6_per_K": {"a": 25, "b": 5.0, "c": 16.5}, "thermal_pressure_by_axis_at_300_K_MPa_per_K": {"a": 2.9, "b": 3.2, "c": 2.7}, "compliances_at_0_K_per_TPa": {"S11": 14.4, "S22": 10.6, "S33": 11.0, "S12": -5.82, "S13": 0.71, "S23": -4.61}, "mean_linear_expansion_by_temperature_1e-6_per_K": {"100 K": 12.1, "200 K": 14.8, "300 K": 15.6, "400 K": 15.9, "500 K": 16.1, "700 K": 16.3, "1000 K": null, "1300 K": null}, "mean_linear_expansion_from_300_to_1000_K_1e-6_per_K": null, "fully_quasi_harmonic_expansion_at_300_K_1e-6_per_K": null, "mean_gruneisen_parameter_at_300_K": 1.31, "mean_frequency_by_third_of_the_modes_cm-1": {"lowest": 92, "middle": 249, "highest": 571}, "gruneisen_parameter_by_third_of_the_modes": {"lowest": 2.3, "middle": 0.8, "highest": 0.3}, "part_of_mean_expansion_by_third_of_the_modes_1e-6_per_K": {"lowest": 11.2, "middle": 3.7, "highest": 0.8}, "thermal_pressure_at_300_K_MPa_per_K": 2.8, "zero_point_swelling_percent_of_volume": 0.5, "volume_at_300_K_Å3_per_atom": 15.72, "density_at_300_K_g_per_cm3": 5.95, "static_bulk_modulus_GPa": 62, "bulk_modulus_at_0_K_GPa": 60, "bulk_modulus_at_300_K_GPa": 53, "heat_capacity_at_constant_pressure_at_300_K_J_per_K_mol_atoms": 20.5, "specific_heat_at_300_K_J_per_g_K": 0.365, "calculated_wavevectors": [{"at": "q = (0, 1/2, 0)", "percent_of_zone": 25.0, "modes_as_cm-1_and_gruneisen_parameter": [[36, 1.2], [36, 1.2], [38, 1.2], [38, 1.2], [49, 0.0], [49, 0.0], [63, 3.1], [63, 3.1], [73, 2.8], [73, 2.8], [74, 2.4], [74, 2.4], [82, 2.3], [82, 2.3], [89, 3.5], [89, 3.5], [95, 2.5], [95, 2.5], [103, 1.8], [103, 1.8], [107, 2.5], [107, 2.5], [113, 2.6], [113, 2.6], [116, 2.4], [116, 2.4], [122, 1.5], [122, 1.5], [131, 1.1], [131, 1.1], [136, 1.7], [136, 1.7], [142, 2.3], [142, 2.3], [148, 1.8], [148, 1.8], [164, 1.4], [164, 1.4], [167, 1.2], [167, 1.2], [183, 1.59], [183, 1.59], [189, 0.64], [189, 0.64], [229, 0.23], [229, 0.23], [235, 0.83], [235, 0.83], [261, 1.5], [261, 1.5], [265, 1.63], [265, 1.63], [276, -1.5], [276, -1.5], [285, -0.06], [285, -0.06], [329, 0.17], [329, 0.17], [330, -0.33], [330, -0.33], [344, 0.35], [344, 0.35], [365, -0.18], [365, -0.18], [388, 0.61], [388, 0.61], [396, 0.6], [396, 0.6], [407, 0.2], [407, 0.2], [418, 0.96], [418, 0.96], [454, -0.15], [454, -0.15], [460, 0.15], [460, 0.15], [529, 0.2], [529, 0.2], [530, 0.17], [530, 0.17], [560, -0.32], [560, -0.32], [622, 0.79], [622, 0.79], [635, 0.84], [635, 0.84], [691, 0.13], [691, 0.13], [713, 0.05], [713, 0.05], [728, -0.07], [728, -0.07], [816, -0.09], [816, -0.09], [824, -0.04], [824, -0.04]]}, {"at": "q = (1/2, 1/2, 0)", "percent_of_zone": 25.0, "modes_as_cm-1_and_gruneisen_parameter": [[45, 5.4], [45, 5.4], [50, 2.4], [50, 2.4], [58, 2.4], [58, 2.4], [64, 2.2], [64, 2.2], [74, 3.3], [74, 3.3], [80, 1.6], [80, 1.6], [84, 4.6], [84, 4.6], [93, 2.4], [93, 2.4], [100, 1.5], [100, 1.5], [103, 1.9], [103, 1.9], [105, 2.1], [105, 2.1], [108, 1.6], [108, 1.6], [115, 2.0], [115, 2.0], [122, 1.6], [122, 1.6], [133, 1.0], [133, 1.0], [140, 1.9], [140, 1.9], [142, 2.6], [142, 2.6], [153, 1.7], [153, 1.7], [156, 1.6], [156, 1.6], [166, 1.4], [166, 1.4], [171, 1.03], [171, 1.03], [181, 1.01], [181, 1.01], [227, 0.93], [227, 0.93], [245, 0.62], [245, 0.62], [260, 1.46], [260, 1.46], [267, 1.28], [267, 1.28], [275, -1.24], [275, -1.24], [289, -0.21], [289, -0.21], [332, 0.32], [332, 0.32], [333, 0.09], [333, 0.09], [347, 0.05], [347, 0.05], [375, -0.02], [375, -0.02], [377, 0.63], [377, 0.63], [402, 0.61], [402, 0.61], [407, 0.68], [407, 0.68], [418, 0.61], [418, 0.61], [448, -0.23], [448, -0.23], [459, 0.15], [459, 0.15], [531, 0.39], [531, 0.39], [541, -0.12], [541, -0.12], [579, 0.11], [579, 0.11], [586, 0.26], [586, 0.26], [632, 0.81], [632, 0.81], [661, 0.5], [661, 0.5], [716, -0.11], [716, -0.11], [745, 0.05], [745, 0.05], [817, -0.04], [817, -0.04], [826, -0.11], [826, -0.11]]}, {"at": "q = (0, 1/2, 1/2)", "percent_of_zone": 25.0, "modes_as_cm-1_and_gruneisen_parameter": [[49, 1.8], [49, 1.8], [54, 2.9], [54, 2.9], [59, 4.3], [59, 4.3], [66, 3.6], [66, 3.6], [72, 1.6], [72, 1.6], [80, 2.1], [80, 2.1], [84, 2.3], [84, 2.3], [86, 2.0], [86, 2.0], [93, 1.2], [93, 1.2], [96, 3.1], [96, 3.1], [108, 1.4], [108, 1.4], [112, 3.1], [112, 3.1], [120, 2.5], [120, 2.5], [123, 1.6], [123, 1.6], [139, 1.7], [139, 1.7], [143, 1.5], [143, 1.5], [151, 1.4], [151, 1.4], [162, 1.7], [162, 1.7], [163, 1.2], [163, 1.2], [174, 1.29], [174, 1.29], [212, 1.56], [212, 1.56], [216, 1.37], [216, 1.37], [223, 1.51], [223, 1.51], [228, 1.41], [228, 1.41], [260, 1.33], [260, 1.33], [267, 1.49], [267, 1.49], [301, -1.11], [301, -1.11], [313, -0.19], [313, -0.19], [332, 0.46], [332, 0.46], [337, 0.41], [337, 0.41], [349, 0.44], [349, 0.44], [363, 0.49], [363, 0.49], [376, 0.58], [376, 0.58], [383, 0.42], [383, 0.42], [405, 0.55], [405, 0.55], [411, 0.46], [411, 0.46], [459, -0.01], [459, -0.01], [468, 0.04], [468, 0.04], [529, 0.07], [529, 0.07], [538, 0.3], [538, 0.3], [561, -0.12], [561, -0.12], [594, -0.23], [594, -0.23], [629, 0.67], [629, 0.67], [650, 0.72], [650, 0.72], [737, 0.02], [737, 0.02], [755, 0.29], [755, 0.29], [812, -0.16], [812, -0.16], [822, -0.18], [822, -0.18]]}, {"at": "q = (1/2, 1/2, 1/2)", "percent_of_zone": 25.0, "modes_as_cm-1_and_gruneisen_parameter": [[55, 3.7], [55, 3.7], [61, 4.6], [61, 4.6], [66, 5.3], [66, 5.3], [71, 2.6], [71, 2.6], [79, 2.5], [79, 2.5], [79, 2.3], [79, 2.3], [88, 1.4], [88, 1.4], [89, 1.5], [89, 1.5], [94, 1.9], [94, 1.9], [97, 1.6], [97, 1.6], [105, 2.0], [105, 2.0], [117, 1.8], [117, 1.8], [122, 2.5], [122, 2.5], [122, 1.6], [122, 1.6], [142, 1.9], [142, 1.9], [143, 1.8], [143, 1.8], [157, 1.4], [157, 1.4], [160, 1.3], [160, 1.3], [164, 1.6], [164, 1.6], [167, 1.7], [167, 1.7], [209, 1.55], [209, 1.55], [216, 1.55], [216, 1.55], [223, 1.3], [223, 1.3], [226, 1.38], [226, 1.38], [262, 1.2], [262, 1.2], [269, 1.35], [269, 1.35], [300, -0.46], [300, -0.46], [301, -1.0], [301, -1.0], [333, 0.33], [333, 0.33], [334, 0.11], [334, 0.11], [358, 0.49], [358, 0.49], [360, 0.56], [360, 0.56], [378, 0.58], [378, 0.58], [380, 0.51], [380, 0.51], [405, 0.59], [405, 0.59], [410, 0.44], [410, 0.44], [459, 0.02], [459, 0.02], [466, -0.08], [466, -0.08], [522, 0.06], [522, 0.06], [530, 0.16], [530, 0.16], [568, -0.05], [568, -0.05], [580, 0.04], [580, 0.04], [647, 0.64], [647, 0.64], [648, 0.67], [648, 0.67], [743, 0.13], [743, 0.13], [746, 0.14], [746, 0.14], [814, -0.17], [814, -0.17], [819, -0.18], [819, -0.18]]}]}, "structure": {"cell": {"a": 7.474, "b": 11.373, "c": 5.825}, "sites": [["Ba", "4a", 0.0228, 0.2123, 0.0045], ["Ba", "4a", 0.1898, 0.4158, 0.5], ["Mo", "4a", 0.1894, 0.0692, 0.5054], ["O", "4a", 0.0138, 0.0029, 0.7158], ["O", "4a", 0.0354, 0.1958, 0.4754], ["O", "4a", 0.1638, 0.6192, 0.2282], ["O", "4a", 0.182, 0.6138, 0.7467], ["O", "4a", 0.2249, 0.4101, 0.9716]], "relaxed_in": "r²SCAN", "starting_structure": "a guess, made by putting other elements into another crystal's structure, and relaxing or resizing it with learned potentials"}, "ground_state": {"method": "r²SCAN", "program": "dft", "energy_above_hull_meV_per_atom": 0, "magnetic_order": "none"}, "notes_on_the_results": {"notes": ["As a check, a set that samples the zone more coarsely (2 special wavevectors, in supercells of up to 64 atoms) gives a mean coefficient of 16.1 × 10⁻⁶/K and a mean Grüneisen parameter of 1.35, both at 300 K. Along an axis the two sets' coefficients differ by up to 2.8 × 10⁻⁶/K. Both sets were chosen by the learned potentials PET-OMAD and PET-MAD, which give 14.7 and 16.1 × 10⁻⁶/K for the mean coefficient at 300 K, on structures that the potentials relaxed and DFT didn't.", "By 1000 K its length along an axis has changed by over 1.7%, beyond which this first-order theory isn't trusted. At face value, and if the crystal stays solid, its mean coefficients in 10⁻⁶/K are 16.4 at 1000 K, 16.4 at 1300 K and an average of 16.2 from 300 to 1000 K, none of which is counted as a result.", "The full quasi-harmonic approximation, which lets the crystal soften as it swells, gives 19.3 × 10⁻⁶/K, which differs by over 15%, and so isn't counted as a result. In our test on alkali halides it was 30 to 60% above measurement in PBEsol, and 10 to 25% in r²SCAN, while the first-order value was within 10% in both. Here the full approximation takes each frequency as a straight line in the strain. In our test on seven cubic crystals, a fifth to a third of its rise over the first-order value came from that simplification.", "In the coarser set of wavevectors, the Grüneisen parameters of the groups of modes differ by up to 0.07, and their mean frequencies by up to 2%.", "Modes with a negative Grüneisen parameter cancel 3% of what the rest adds to the mean coefficient. In the coarser set that share is 3%.", "In DFT the crystal has no imaginary mode at the wavevectors that were calculated for these numbers, near the volume that zero-point motion gives it. It is stable throughout the zone in the learned potentials PET-OMAD, PET-MAD and PET-OMat, on structures that the potentials relaxed and DFT didn't.", "A separate calculation of its harmonic spectrum, by frozen waves, found no imaginary mode at its own wavevectors."]}, "run_times": {"this_property": ["The learned potential PET-OMAD, relaxation, and quasi-harmonic phonons in supercells (32-atom unit cell): 3.8 min on 16 vCPUs (AMD EPYC).", "The learned potential PET-MAD, relaxation, and quasi-harmonic phonons in supercells (32-atom unit cell): 4.0 min on 16 vCPUs (Intel Xeon).", "The learned potential PET-OMat, relaxation, and quasi-harmonic phonons in supercells (32-atom unit cell): 3.9 min on 16 vCPUs (Intel Xeon).", "r²SCAN single point, 62 runs (32 atoms, 48 k-points): 39 s to 1.7 min each on 4 vCPUs (Intel Xeon), summing to 66 min.", "r²SCAN single point, 864 runs (64 atoms): from 14 s (16 k-points) to 2.3 min (3×3×3 k-mesh) on 16 vCPUs, summing to 9.6 h.", "Together these used 161 vCPU-hours."]}}